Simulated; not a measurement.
{"formula": "Y2AlSi3", "space_group": "Fmmm", "property": "orbital make-up of the electronic states", "method": {"name": "r²SCAN, with Löwdin's projections of the states", "program": "our DFT code", "known_error": "In our tests on 61 crystals, our DFT code and VASP agreed within 0.05 eV on a centre and 1 point on a share nine times in ten, but another choice of orbitals often changes a share by 10 to 60% of itself, and typically moves a centre by 0.1 eV, or by 0.3 for an early metal's d and 0.7 for a metal's p."}, "notes": ["Our DFT code projects the states on free atoms' orbitals, made orthogonal by Löwdin's method, and our own script averages over energy, so counts and shares are approximate.", "A shell's centre is the mean energy of the middle 80% of its filled states, over all its element's atoms, and its marks are the means around their 10% and 90% points. Its count includes its share of the bonds, so a formally empty shell has one too.", "Energies are from the Fermi level, and states are counted down to −17 eV. A shell may have gaps between its marks, so its centre is a mean and needn't be a level. Weight in a distant band can pull a mark far out, and the centre too.", "Densities of states are of both spins, and are converged to about 5%, except beside narrow peaks and in dips. Those at the Fermi level are averaged over about 0.1 eV, so beside a steep edge they take in its tail.", "The rest of the states lies in shells that aren't named, such as most elements' outer s, or in no orbital, as between the atoms. Most metals' empty p shells aren't projected on, so their neighbours' counts and shares take in part of that weight.", "The d shell of Y is wide enough to take in part of the neighbours' states, so its weight in the filled states and at the Fermi level can be too high."], "caution": "The crystal's structure or ground state is in some doubt; see the notes after the results.", "values": {"filled_shells": {"Y 4d": {"electrons_per_atom": 2.3, "centre_eV": -2.82, "lower_mark_eV": -8.2, "upper_mark_eV": -0.6}, "Al 3p": {"electrons_per_atom": 2.3, "centre_eV": -4.04, "lower_mark_eV": -9.4, "upper_mark_eV": -1.1}, "Si 3p": {"electrons_per_atom": 2.9, "centre_eV": -4.26, "lower_mark_eV": -8.2, "upper_mark_eV": -1.7}}, "states_at_the_fermi_level_per_eV_per_atom": 0.52, "mean_states_per_eV_per_atom_in_ranges_from_the_fermi_level": {"−1.5 to 0 eV": 0.32, "−0.3 to 0 eV": 0.42, "0 to 0.3 eV": 0.55, "0 to 1.5 eV": 0.5}, "shares_at_the_fermi_level_percent": {"Y 4d": 37, "Si 3p": 28, "Al 3p": 9, "the rest": 26}, "states_at_the_fermi_level_per_eV_per_atom_of_its_element": {"Y 4d": 0.58, "Al 3p": 0.27, "Si 3p": 0.3}}, "structure": {"cell": {"a": 8.046, "b": 8.144, "c": 14.37}, "sites": [["Y", "8f", 0.25, 0.25, 0.25], ["Y", "8g", 0.2481, 0, 0], ["Al", "8i", 0, 0, 0.3334], ["Si", "8i", 0, 0, 0.1668], ["Si", "16m", 0, 0.2476, 0.0823]], "relaxed_in": "r²SCAN", "starting_structure": "a calculated one from the Alexandria database"}, "ground_state": {"method": "r²SCAN", "program": "our DFT code", "energy_above_hull_meV_per_atom": 72, "magnetic_order": "none"}, "notes_on_the_results": {"notes": ["Within 1.5 eV of the Fermi level the density of states, per eV and atom and averaged over about 0.1 eV, is highest (0.57) at +0.10 eV. Within 1.5 eV of the Fermi level it is lowest (0.20) at −0.40 eV.", "The remaining notes are on the crystal's structure and ground state.", "Another structure of this formula, one built by analogy in space group Pnma, lies 54 meV per atom below the crystal."]}, "run_times": {"this_property": ["Our DFT code, r²SCAN single point with density of states (12 atoms, 7×7×7 k-mesh, 13×13×13 k-mesh for the density of states): 18 s on 16 vCPUs (AMD EPYC)."]}}